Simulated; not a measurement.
{"formula": "Cs3Y(PO4)2", "space_group": "P2_1", "property": "point defect", "of": {"defect": "O vacancy", "site": ["O", "2a", 0.434, 0.3152, 0.9904]}, "method": {"name": "DD-RSH-CAM supercell at one k-point, with the atoms held where r²SCAN left them after a search in PBEsol, and corrected for its size", "program": "VASP 6.6.1, with our DFT code for the band gap and the permittivities, and pydefect 0.10.1 for the correction", "known_error": "Seven anion vacancies' levels were 0.2 eV from measured ones on average."}, "notes": ["Only the nearest neighbours are listed, so longer bonds may be left out.", "In our tests on nine oxides of Zn, Cd or main-group metals, DD-RSH-CAM's gap was always wider than the measured one, by 0.7 eV on average. So this gap may be too wide, and levels may lie nearer one edge or both than is given.", "The remaining notes are on the crystal's structure and ground state.", "The gap in r²SCAN is typically 20 to 30% too narrow, by our tests."], "caution": "Some of these results are doubtful; see the notes after them.", "structure": {"cell": {"a": 10.253, "b": 10.378, "c": 10.591, "beta": 107.64}, "sites": [["Cs", "2a", 0.0099, 0, 0.2952], ["Cs", "2a", 0.0315, 0.35, 0.1659], ["Cs", "2a", 0.2728, 0.0624, 0.0662], ["Cs", "2a", 0.2811, 0.4776, 0.5184], ["Cs", "2a", 0.332, 0.5965, 0.9572], ["Cs", "2a", 0.4768, 0.8974, 0.7207], ["Y", "2a", 0.1587, 0.1453, 0.6628], ["Y", "2a", 0.3428, 0.79, 0.3361], ["P", "2a", 0.0978, 0.6704, 0.1491], ["P", "2a", 0.1334, 0.7984, 0.5762], ["P", "2a", 0.3627, 0.1351, 0.4261], ["P", "2a", 0.3991, 0.2735, 0.8464], ["O", "2a", 0.0119, 0.2486, 0.4992], ["O", "2a", 0.0228, 0.1529, 0.7928], ["O", "2a", 0.0565, 0.616, 0.0089], ["O", "2a", 0.1149, 0.9369, 0.6248], ["O", "2a", 0.1422, 0.8146, 0.1547], ["O", "2a", 0.201, 0.7119, 0.6939], ["O", "2a", 0.2185, 0.8039, 0.4783], ["O", "2a", 0.2282, 0.6024, 0.2411], ["O", "2a", 0.2672, 0.3391, 0.7559], ["O", "2a", 0.2795, 0.1238, 0.5238], ["O", "2a", 0.2908, 0.2207, 0.3088], ["O", "2a", 0.3634, 0.1266, 0.8314], ["O", "2a", 0.3854, 0.9982, 0.3764], ["O", "2a", 0.434, 0.3152, 0.9904], ["O", "2a", 0.4785, 0.8002, 0.2072], ["O", "2a", 0.4942, 0.6908, 0.4988]], "relaxed_in": "r²SCAN", "starting_structure": "a measured one from the Crystallography Open Database"}, "values": {"host_band_gap_eV": 8.81, "stable_charges": [2, 0], "further_charges_may_be_stable": true, "transition_levels": [{"charges": "+2/0", "above_valence_band_eV": 4.86, "below_conduction_band_eV": 3.95}]}, "ground_state": {"method": "r²SCAN", "program": "our DFT code", "energy_above_hull_meV_per_atom": 0, "magnetic_order": "none"}, "notes_on_the_results": {"notes": ["Charges from +2 to 0 were calculated, in a supercell of 56 atoms whose images lie 10.3 Å apart. There, at one mean-value k-point, away from Γ, VASP relaxed eight defect structures with PBEsol, and then, with r²SCAN, the best at each charge that the defect held. A relaxation stops, often at its first step in the second functional, once it is predicted to gain under 4 meV more in the first or 8 meV in the second, and that gain is counted. One that runs out of steps may have up to 50 meV left. The size correction (after Kumagai and Oba) uses a static permittivity of 7.4 to 8.8 by axis. Of three sites it is on the one that is lowest at a charge of +2, by 1.49 and 1.68 eV in PBEsol. Its other charges were started only there, and on another site its levels may differ. Of the 16 sites that O has, only three were calculated.", "VASP then ran DD-RSH-CAM on three of the defect's structures and on the perfect cell, with the atoms held. Those are the states that were stable in r²SCAN or might become so, and the hybrid hasn't tested any other charge. The valence-band top is the perfect cell's highest level, moved by r²SCAN's step from its k-point to the true top, and the gap of 8.8 eV is DD-RSH-CAM's by our DFT code. DD-RSH-CAM's share of exact exchange falls from 100% at short range to 38% at long range, which is the inverse of the crystal's electronic permittivity, and is half way between at 0.4 Å.", "As the Fermi level rises through the gap, the defect's charge goes from +2 to 0. (+2/0) lies 4.86 eV above the valence-band top and 3.95 eV below the conduction-band bottom. It takes more than one electron at once (negative U), and there the charge +1 lies 0.33 eV higher. No negative state was found to be stable in the gap.", "Counting from the valence-band top, the study from r²SCAN's energies, in HSE06's gap of 6.3 eV, has (+2/0) at 2.75 eV. That puts (+2/0) 3.51 eV below HSE06's conduction-band bottom.", "At a charge of +2, one P atom nearby moves 1.3 Å away from the site, and then has 4 O at 1.50 to 1.67 Å. At a charge of 0, its nearest P (at first 1.52 Å away) moves about 0.1 Å inwards.", "At a charge of 0, DD-RSH-CAM leaves a force of 1.2 eV/Å, net of any in the perfect cell, on an atom, so that state might gain up to some tenths of an eV by relaxing.", "No run was made at a negative charge, since the search stops where PBEsol shows no level of the defect's own for more electrons, so such a state isn't ruled out."]}, "run_times": {"this_property": ["Our DFT code, r²SCAN DFPT permittivity and Born charges with their ground state (56 atoms, 12 k-points, further k-points of its own for the field's response): 2.5 min on 16 vCPUs (Intel Xeon).", "Our DFT code, RPA@r²SCAN dielectric matrix at one q-point with its ground state (56 atoms, 1 k-point, 4,480 empty bands, 100 eV screening cutoff): 7.6 min on 16 vCPUs (Intel Xeon).", "Our DFT code, DD-RSH-CAM single point (56 atoms, 6 k-points): 8.2 min on 32 vCPUs (Intel Xeon).", "Our DFT code, DD-RSH-CAM's screened stand-in single point with band energies (56 atoms, 6 k-points, bands at 1 k-point): 7.0 min on 32 vCPUs (Intel Xeon).", "Our DFT code, r²SCAN single point (56 atoms, 12 k-points): 16 s on 16 vCPUs (AMD EPYC).", "Our DFT code, HSE06 single point with band energies (56 atoms, 6 k-points, bands at 1 k-point): 6.7 min on 32 vCPUs (Intel Xeon).", "Our DFT code, r²SCAN single point with band energies (56 atoms, 3×3×3 k-mesh, bands at 4 k-points): 20 s on 16 vCPUs (AMD EPYC).", "Our DFT code, r²SCAN DFPT Γ-point phonons, permittivity and Born charges with their ground state (56 atoms, 12 k-points, further k-points of its own for the field's response): 5.5 min on 16 vCPUs (AMD EPYC).", "pydefect, finite-size charge corrections, 10 runs: 2 to 3 s each on 4 vCPUs, summing to 22 s.", "Its runs, timed or not, include those on the perfect crystal, and the semilocal search for the defect's structures."]}}